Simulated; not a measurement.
{"formula": "Lu2O2S", "space_group": "P-3m1", "property": "phonon spectrum", "method": {"name": "harmonic phonons by finite displacements in r²SCAN", "program": "The DFT code for the forces and phonopy 4.13 for the interpolation, with our own scripts for the force constants and sums", "known_error": "In our tests of r²SCAN on insulators without moments, the highest optical frequency at Γ, without any longitudinal shift, was typically 1.3% from the measured one (91 crystals) and the entropy at 298 K 1.2% (62), with nine in ten within about 6 and 4%, but one soft polar mode was 30% too low."}, "notes": ["The force constants are from frozen waves at 8 distinct wavevectors, on a superlattice that is at least 12 Å across.", "The LO–TO splitting is from Born charges and ε∞ found by perturbation theory with r²SCAN.", "The optical frequencies at Γ are without the shift of the longitudinal modes.", "The sums over the modes are given whether or not the crystal survives to each temperature, and leave out anharmonicity and thermal expansion.", "An instability between the calculated wavevectors could be missed, as could a weak one to a uniform strain.", "The Debye temperature is that of a Debye spectrum with the same mean frequency, and can lie far from the usual one, which rests on the sound waves.", "The dispersion's lines are in the reciprocal axes of the conventional cell, and run from Γ up to the wave that doubles the primitive cell. A point with * is interpolated, which is least sure for the lowest branches, and can make a real mode imaginary. At ζ = 0 the longitudinal modes have their shift for that direction.", "The remaining notes are on the crystal's structure and ground state.", "The gap in r²SCAN is typically 20 to 30% too narrow, by our tests."], "values": {"has_imaginary_modes": false, "highest_frequency_cm-1": 561, "optical_frequencies_at_gamma_cm-1": [104, 104, 185, 202, 202, 246, 393, 393, 449, 468, 468, 491], "highest_longitudinal_frequency_at_gamma_cm-1": 558, "frequencies_at_zone_boundary_cm-1": {"A": [60, 60, 89, 89, 105, 144, 201, 201, 340, 398, 398, 464, 464, 491, 559], "L": [88, 96, 120, 124, 177, 204, 222, 250, 267, 350, 378, 389, 477, 526, 550], "M": [92, 114, 116, 120, 177, 190, 226, 249, 270, 350, 375, 389, 476, 518, 558]}, "dispersion_cm-1": {"(ζ, 0, 0)": {"ζ = 0": [0, 0, 0, 104, 104, 185, 202, 241, 246, 393, 449, 468, 468, 491, 533], "ζ = 1/8*": [35, 39, 65, 106, 117, 179, 206, 246, 248, 388, 416, 468, 475, 495, 540], "ζ = 1/4": [64, 72, 113, 117, 145, 167, 215, 252, 257, 372, 383, 445, 473, 514, 548], "ζ = 3/8*": [84, 96, 118, 129, 170, 174, 223, 252, 267, 355, 369, 412, 476, 519, 554], "ζ = 1/2": [92, 114, 116, 120, 177, 190, 226, 249, 270, 350, 375, 389, 476, 518, 558]}, "(ζ, ζ, 0)": {"ζ = 0": [0, 0, 0, 104, 104, 185, 202, 241, 246, 393, 449, 468, 468, 491, 533], "ζ = 1/6*": [76, 80, 117, 130, 150, 164, 221, 254, 256, 370, 378, 429, 475, 524, 543], "ζ = 1/4": [99, 104, 117, 150, 169, 175, 237, 256, 256, 355, 365, 394, 487, 535, 536], "ζ = 1/3*": [109, 109, 116, 165, 174, 174, 249, 249, 255, 349, 373, 373, 496, 534, 534], "ζ = 1/2": [92, 114, 116, 120, 177, 190, 226, 249, 270, 350, 375, 389, 476, 518, 558]}, "(0, 0, ζ)": {"ζ = 0": [0, 0, 0, 104, 104, 185, 202, 202, 338, 393, 393, 468, 468, 491, 558], "ζ = 1/8*": [20, 20, 32, 102, 102, 181, 202, 202, 338, 394, 394, 468, 468, 491, 559], "ζ = 1/4*": [39, 39, 63, 98, 98, 170, 201, 201, 339, 396, 396, 466, 466, 491, 559], "ζ = 3/8*": [54, 54, 90, 92, 92, 155, 201, 201, 340, 397, 397, 465, 465, 491, 559], "ζ = 1/2": [60, 60, 89, 89, 105, 144, 201, 201, 340, 398, 398, 464, 464, 491, 559]}}, "density_of_states": {"bin_width_cm-1": 40, "percent_of_modes": [0, 4, 18, 7, 11, 7, 12, 0, 4, 11, 4, 5, 4, 11, 0]}, "mean_frequency_cm-1": 279, "mean_frequency_by_element_cm-1": {"Lu": 134, "O": 437, "S": 251}, "debye_temperature_of_the_mean_frequency_K": 534, "widest_gap_cm-1": 0, "zero_point_energy_meV_per_atom": 51.8, "vibrational_free_energy_meV_per_atom": {"50 K": 52, "100 K": 49, "200 K": 37, "298 K": 16, "600 K": -87, "1000 K": -282}, "vibrational_entropy_J_per_K_mol_atoms": {"50 K": 1.9, "100 K": 6.9, "200 K": 16.6, "298 K": 24.4, "600 K": 40.2, "1000 K": 52.6}, "isochoric_heat_capacity_J_per_K_mol_atoms": {"50 K": 4.3, "100 K": 10.4, "200 K": 17.7, "298 K": 20.9, "600 K": 23.8, "1000 K": 24.5}, "isochoric_specific_heat_at_298_K_J_per_g_K": 0.253, "mean_on_site_force_constant_N_per_m": {"Lu": 225, "O": 188, "S": 125}, "rms_displacement_along_one_axis_at_298_K_Å": {"Lu": 0.062, "O": 0.071, "S": 0.071}, "rms_displacement_along_one_axis_at_0_K_Å": {"Lu": 0.029, "O": 0.052, "S": 0.047}, "rms_displacement_by_axis_at_298_K_Å": {"Lu": {"c": 0.063, "perpendicular to c": 0.062}, "O": {"c": 0.07, "perpendicular to c": 0.072}, "S": {"c": 0.068, "perpendicular to c": 0.073}}}, "structure": {"cell": {"a": 3.699, "c": 6.479}, "sites": [["Lu", "2d", "1/3", "2/3", 0.283], ["O", "2d", "1/3", "2/3", 0.6294], ["S", "1a", 0, 0, 0]], "relaxed_in": "r²SCAN", "starting_structure": "a calculated one from the Materials Project"}, "ground_state": {"method": "r²SCAN", "program": "dft", "energy_above_hull_meV_per_atom": 0, "magnetic_order": "none"}, "notes_on_the_results": {"notes": ["The zone's boundary is listed only where a wave doubles the cell. The softest mode there has 93% of its kinetic energy on Lu, and moves the atoms mostly perpendicular to c. Lu moves furthest.", "The spectrum has no gap wider than 6 cm⁻¹."]}, "run_times": {"this_property": ["r²SCAN single point, 22 runs: from 7 s (5 atoms, 288 k-points) to 48 s (10 atoms, 144 k-points) on 4 vCPUs (AMD EPYC), summing to 12 min.", "r²SCAN single point, 19 runs (20 atoms, 72 k-points): 19 to 45 s each on 16 vCPUs (AMD EPYC), summing to 7.5 min.", "r²SCAN DFPT permittivity and Born charges with their ground state (5 atoms, 144 k-points, further k-points of its own for the field's response): 29 s on 4 vCPUs (AMD EPYC).", "phonopy, phonon spectrum and thermal properties from given force constants (5 atoms): 2 s on 4 vCPUs (Intel Xeon).", "phonopy, phonon density of states from given force constants (5 atoms): 2 s on 4 vCPUs (Intel Xeon).", "phonopy, phonon dispersion from given force constants (5 atoms): 1 s on 4 vCPUs (Intel Xeon).", "Together these used 2.8 vCPU-hours."]}}